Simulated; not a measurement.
{"formula": "CsNaCdCl4", "space_group": "P2_1/m", "property": "relaxed structure and formation energy", "method": {"name": "r²SCAN+rVV10", "program": "dft"}, "notes": ["The hull is built from a list of measured and predicted phases of these elements, in the same method. Most of those were relaxed by a learned potential and then loosely by DFT, which in a few left the potential's cell as it was.", "A label such as Cl1 counts that element's sites, in the structure's order.", "The formation energy is relative to bcc Cs, bcc Na, hcp Cd and Cl₂ molecules.", "Our list of phases has no other structure of this formula, so none was compared.", "The gap of a halide in r²SCAN+rVV10 is typically 25 to 35% too narrow, by our tests."], "values": {"formation_energy_eV_per_atom": -1.852, "energy_above_hull_meV_per_atom": 93, "cohesive_energy_eV_per_atom": 3.06, "band_gap_eV": 4.42, "gap_is_direct": true, "least_direct_gap_eV": 4.42, "density_g_per_cm3": 3.21, "volume_Å3_per_atom": 30.35, "magnetic_order": "none", "dimensions_of_bonding": 3, "is_polar": false, "nearest_neighbours_Å": {"Cd–Cl": 2.43, "Na–Cl": 2.69, "Cs–Cl": 3.39}, "neighbours": {"Cs": "9 Cl at 3.39 to 3.77 Å", "Na": "5 Cl (1 at 2.69, 2 at 2.77 and 2 at 2.81 Å) [distorted NaCl₅ square pyramid]", "Cd": "4 Cl (1 at 2.43, 1 at 2.45 and 2 at 2.51 Å) [CdCl₄ tetrahedron, angles 91 to 121°]", "Cl1": "1 Cd at 2.43 Å, 1 Na at 2.69 Å and 1 Cs at 3.39 Å", "Cl2": "1 Cd at 2.45 Å and 4 Cs (1 at 3.47, 2 at 3.66 and 1 at 3.77 Å)", "Cl3": "1 Cd at 2.51 Å, 2 Na at 2.77 and 2.81 Å and 2 Cs at 3.59 and 3.68 Å"}, "shortest_distances_of_other_pairs_Å": {"Na–Cd": 3.39}, "lowest_mixture_of_other_formulas": [{"formula": "CsCdCl3", "space_group": "P6_3/mmc", "share_of_atoms": 0.714, "formation_energy_eV_per_atom": -1.864, "structure_is_from": "the Materials Project"}, {"formula": "NaCl", "space_group": "Fm-3m", "share_of_atoms": 0.286, "formation_energy_eV_per_atom": -2.147, "structure_is_from": "the Materials Project"}], "energy_above_that_mixture_meV_per_atom": 93}, "structure": {"cell": {"a": 6.704, "b": 7.137, "c": 9.277, "beta": 106.8}, "sites": [["Cs", "2e", 0.233, 0.25, 0.0525], ["Na", "2e", 0.163, 0.25, 0.5203], ["Cd", "2e", 0.7578, 0.25, 0.6701], ["Cl", "2e", 0.5045, 0.25, 0.423], ["Cl", "2e", 0.6477, 0.25, 0.8994], ["Cl", "4f", 0.0299, -0.0013, 0.7062]], "relaxed_in": "r²SCAN+rVV10", "before_relaxation": {"source": "a calculated one from the Alexandria database", "space_group": "P2_1/m", "cell": {"a": 7.108, "b": 7.419, "c": 9.432, "beta": 105.5}, "sites": [["Cs", "2e", 0.2419, 0.25, 0.0512], ["Na", "2e", 0.1444, 0.25, 0.5164], ["Cd", "2e", 0.7447, 0.25, 0.6778], ["Cl", "2e", 0.4916, 0.25, 0.4418], ["Cl", "2e", 0.6541, 0.25, 0.9118], ["Cl", "4f", 0.0051, 0.0071, 0.7024]]}}, "notes_on_the_results": {"notes": ["DFT reaches this structure both by itself and after a learned potential has taken the relaxation's first steps. No distortion of lower symmetry was looked for, except any that an order of spins or orbitals brings, so the crystal may be unstable against one.", "Through its 5 Cl, Na shares edges with 2 Na and 1 Cd, and corners with 3 Cd. Through its 4 Cl, Cd shares an edge with 1 Na, and corners with 3 Na. That count leaves out Cs.", "No moments survive from a start with parallel spins.", "The band gap is direct, at Γ. The valence bands are as high at the zone-boundary point k = (0.5, 0, −0.5), to within 0.01 eV. Here k is in the reciprocal axes of the conventional cell."], "on_the_method": {"known_error": "On compounds with a large volume per atom in our tests, it missed measured formation enthalpies by 0.06 eV per atom and volumes by 1.7% on average. Its competing phases and elements may have used any of our builds. Put on one zero, their energies agreed within 0.13 meV per atom in nine of ten, but about one magnetic run in fifty ended in another state."}}, "run_times": {"relaxation_and_ground_state": ["The learned potential PET-MAD, first guess at the structure, which DFT may not use (14 atoms): 11 s on 4 vCPUs (Intel Xeon).", "r²SCAN+rVV10 single point, 2 runs (14 atoms, 24 k-points, spin-polarised): 22 to 23 s each on 4 vCPUs (Intel Xeon).", "r²SCAN+rVV10 single point (14 atoms, 90 k-points): 11 s on 16 vCPUs (Intel Xeon).", "r²SCAN+rVV10 relaxation, 3 runs (14 atoms): from 5 s (18 k-points, 2 steps) to 16 s (24 k-points, 7 steps) on 16 vCPUs, summing to 35 s.", "r²SCAN+rVV10 single point with band energies, 2 runs (14 atoms, 24 k-points): 8 s (bands at 21 k-points) and 12 s (bands at 85 k-points) on 16 vCPUs (Intel Xeon).", "Together these used 21 vCPU-minutes."]}}